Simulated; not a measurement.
{"material": "amorphous Si₉₀Zr₁₀ oxide", "family": "silicate glasses and oxynitrides", "design": {"base": "Si", "second": "Zr", "second_percent": 10, "third": null, "third_percent": 0, "fourth": null, "fourth_percent": 0, "nitrogen": 0}, "nominal_atomic_percent": {"O": 66.67, "Si": 30.0, "Zr": 3.33}, "method": "One cell of this glass, which learned potentials quenched from the melt and DFT then relaxed. One cell's values scatter about the glass's. Springs kept the hot anions from pairing. So fast a quench leaves more disorder than a real glass has, and the composition may really crystallise or unmix. VASP then calculated the cells in r²SCAN+rVV10 at one k-point, without spin. A cell counts as relaxed if no force is over 0.15 eV/Å. A learned potential proposes how the ions follow a strain or a field, and directions in which it slides are pinned. That can leave one cell's modulus a fifth too high. The moduli are Voigt's averages, an upper bound. Neighbours are counted within 1.32 times the cation's usual distance to its three nearest anions, and their means are over the cations. The mean bond length averages each kind of bond's median. The formation energy is from the elements' crystals and molecules, whose runs had their own cutoff and k-meshes, with no correction. The electrons' responses are plain r²SCAN's. The spectrum is of independent electrons on a finer mesh, with the empty bands raised by HSE06's shift. Tauc's line is fitted where α is 30,000 to 100,000 per cm, and no gap is given where it ends well below the cells' lowest transitions. The index is at 633 nm, from ε∞ in a finite field, with that spectrum's dispersion.", "check_against_measurements": {"summary": "Against measurements on dense films and bulk glasses of oxides and oxynitrides, this method's mean error, and its root-mean-square error in a change, were: density 1% low and 5% (45 cases); Young's modulus 18% low and 21% (29 cases); index 1% high and 3% (34 cases); dielectric constant κ 3% low and 37% (76 cases); Tauc gap 13% low and 23% (31 cases, and 1 with no value). Over amorphous materials of all sorts, they were 1% high and 2% for 50 bond lengths, and 1% high and 13% for 53 coordination numbers. No formation energy or thermal conductivity was compared.", "properties": {"density": {"bar": "met", "least_change_taken_as_resolved": "12%"}, "Young's modulus": {"bar": "missed, with an error in a change of 21% (23% among films), against a bar of 11% and 64% for predicting no change", "least_change_taken_as_resolved": "26%"}, "refractive index": {"bar": "missed, with an error in a change of 4.1% among films, against a bar of 3.5% and 19% for predicting no change", "least_change_taken_as_resolved": "7%"}, "dielectric constant κ": {"bar": "missed, with an error in a change of 37% (45% among films), against a bar of 15% and 90% for predicting no change", "least_change_taken_as_resolved": "57%"}, "Tauc gap": {"bar": "missed, with an error in a change of 23%, against a bar of 9% and 39% for predicting no change", "least_change_taken_as_resolved": "26%"}, "mean bond length": {"bar": "missed, with an error in a change of 2.7% among films, against a bar of 2% and 22% for predicting no change", "least_change_taken_as_resolved": "4%"}, "mean coordination number": {"bar": "missed, with an error in a change of 13% (15% among films), against a bar of 10% and 69% for predicting no change", "least_change_taken_as_resolved": "17%"}}}, "atoms_in_the_cell": {"O": 68, "Si": 30, "Zr": 4}, "density_g_per_cm3": 2.614, "mean_coordination": 4.147, "mean_bond_length_angstrom": 1.685, "formation_energy_ev_per_atom": -3.02, "failures": ["It gave no elastic constants. They came out unstable, which this method's noise can cause."], "structure_from_the_learned_potential": {"cubic_cell_side_angstrom": 11.373, "positions_angstrom": {"O": [[3.53, 9.323, 7.561], [9.725, 2.511, 1.174], [0.483, 2.283, 11.136], [10.355, 4.095, 6.812], [7.861, 7.801, 10.955], [9.562, 2.127, 8.468], [3.846, 11.153, 4.733], [1.053, 9.671, 9.567], [7.213, 3.724, 7.955], [4.448, 9.493, 1.511], [0.474, 10.2, 7.278], [6.244, 1.249, 8.838], [3.802, 6.823, 1.853], [7.636, 2.703, 2.764], [8.317, 5.458, 0.599], [4.793, 0.679, 0.384], [4.386, 7.664, 9.103], [7.071, 5.797, 9.551], [10.147, 8.099, 9.729], [6.553, 10.164, 0.024], [5.222, 7.596, 5.905], [8.15, 1.995, 5.206], [5.735, 0.372, 6.508], [10.295, 0.162, 5.626], [2.736, 2.244, 1.131], [6.194, 9.884, 4.839], [7.734, 7.918, 5.283], [5.574, 7.927, 3.378], [4.52, 4.25, 1.033], [9.372, 4.72, 9.048], [0.705, 3.306, 2.229], [3.487, 5.606, 8.153], [5.921, 9.952, 8.448], [9.544, 0.915, 3.265], [2.061, 1.374, 3.472], [3.612, 2.268, 5.421], [4.117, 9.971, 10.314], [5.651, 3.386, 10.087], [10.363, 11.125, 9.078], [7.905, 0.517, 1.38], [8.115, 11.315, 7.73], [3.286, 5.958, 10.878], [3.794, 4.813, 5.705], [0.409, 3.533, 8.917], [5.814, 6.437, 0.347], [0.421, 4.955, 4.675], [0.46, 7.334, 3.618], [3.206, 3.716, 3.329], [10.121, 5.521, 2.64], [10.755, 2.569, 4.811], [9.661, 6.34, 4.971], [9.206, 9.847, 0.232], [10.048, 7.931, 6.952], [8.095, 6.112, 7.13], [4.786, 2.901, 7.613], [8.297, 0.558, 10.272], [1.579, 0.549, 5.846], [1.944, 7.673, 5.784], [2.806, 2.93, 9.689], [6.045, 0.973, 3.973], [2.886, 8.571, 3.484], [0.729, 9.718, 4.659], [1.746, 7.136, 8.883], [10.157, 7.335, 0.792], [5.777, 3.494, 4.464], [1.304, 0.99, 8.942], [1.413, 3.296, 6.424], [10.85, 4.706, 0.336]], "Si": [[0.554, 10.959, 8.804], [6.228, 8.282, 4.833], [9.376, 8.313, 11.125], [2.186, 2.697, 2.534], [3.164, 6.583, 9.441], [11.153, 3.209, 0.898], [6.018, 2.85, 8.637], [0.077, 3.735, 5.669], [10.267, 3.583, 8.338], [0.384, 10.839, 5.763], [8.719, 1.682, 2.101], [2.766, 0.981, 4.856], [1.523, 8.32, 4.34], [4.472, 9.331, 8.883], [7.979, 10.917, 0.114], [4.194, 8.241, 2.539], [4.967, 10.458, 0.272], [9.645, 1.412, 4.79], [9.058, 0.641, 8.863], [6.495, 11.362, 7.866], [7.262, 6.316, 11.064], [10.864, 6.07, 3.959], [4.386, 5.804, 0.737], [1.263, 2.42, 9.741], [6.895, 2.338, 4.159], [9.849, 5.763, 1.074], [5.441, 11.268, 5.005], [7.93, 5.118, 8.384], [8.896, 7.129, 6.139], [4.153, 3.645, 4.643]], "Zr": [[4.256, 2.574, 11.302], [0.119, 8.252, 8.384], [3.573, 7.408, 6.841], [3.104, 3.759, 7.352]]}}, "structure_relaxed_by_dft": {"cubic_cell_side_angstrom": 11.339, "positions_angstrom": {"O": [[3.479, 9.25, 7.571], [9.666, 2.501, 1.144], [0.478, 2.25, 11.107], [10.327, 4.111, 6.802], [7.85, 7.784, 10.823], [9.532, 2.103, 8.413], [3.83, 11.138, 4.718], [1.118, 9.601, 9.512], [7.188, 3.691, 7.888], [4.427, 9.44, 1.543], [0.462, 10.194, 7.264], [6.231, 1.211, 8.808], [3.766, 6.772, 1.864], [7.607, 2.74, 2.76], [8.281, 5.46, 0.564], [4.759, 0.672, 0.453], [4.359, 7.618, 9.129], [6.992, 5.756, 9.499], [10.144, 8.135, 9.63], [6.515, 10.132, 0.027], [5.212, 7.635, 5.912], [8.113, 2.03, 5.207], [5.767, 0.307, 6.475], [10.243, 0.168, 5.62], [2.714, 2.368, 1.091], [6.172, 9.865, 4.689], [7.722, 7.924, 5.271], [5.564, 7.82, 3.372], [4.643, 4.226, 1.088], [9.314, 4.69, 9.036], [0.658, 3.309, 2.227], [3.533, 5.539, 8.169], [5.892, 9.879, 8.436], [9.497, 0.935, 3.263], [2.081, 1.399, 3.419], [3.59, 2.303, 5.381], [4.085, 9.95, 10.307], [5.621, 3.375, 10.012], [10.377, 11.113, 9.135], [7.846, 0.516, 1.401], [8.122, 11.215, 7.748], [3.292, 5.847, 10.878], [3.761, 4.851, 5.73], [0.401, 3.512, 8.903], [5.79, 6.478, 0.34], [0.421, 4.949, 4.655], [0.447, 7.325, 3.633], [3.156, 3.782, 3.331], [10.109, 5.516, 2.586], [10.728, 2.566, 4.81], [9.587, 6.279, 4.915], [9.168, 9.823, 0.224], [10.063, 7.886, 6.873], [8.066, 6.103, 7.107], [4.782, 2.827, 7.533], [8.268, 0.584, 10.265], [1.559, 0.586, 5.808], [1.894, 7.639, 5.844], [2.814, 2.937, 9.652], [6.009, 1.03, 3.962], [2.899, 8.506, 3.547], [0.74, 9.699, 4.662], [1.743, 7.03, 8.877], [10.136, 7.32, 0.721], [5.747, 3.553, 4.459], [1.35, 0.976, 8.923], [1.415, 3.301, 6.415], [10.814, 4.685, 0.284]], "Si": [[0.587, 10.91, 8.803], [6.22, 8.264, 4.802], [9.36, 8.309, 11.023], [2.16, 2.752, 2.519], [3.164, 6.505, 9.452], [11.098, 3.195, 0.879], [6.003, 2.807, 8.574], [0.079, 3.738, 5.658], [10.225, 3.568, 8.318], [0.374, 10.828, 5.75], [8.667, 1.694, 2.098], [2.755, 1.006, 4.821], [1.515, 8.286, 4.38], [4.437, 9.282, 8.885], [7.937, 10.891, 0.127], [4.178, 8.179, 2.562], [4.932, 10.413, 0.308], [9.6, 1.427, 4.791], [9.053, 0.621, 8.864], [6.495, 11.274, 7.852], [7.224, 6.315, 10.992], [10.821, 6.05, 3.928], [4.407, 5.768, 0.766], [1.274, 2.406, 9.722], [6.863, 2.394, 4.16], [9.822, 5.755, 1.021], [5.433, 11.243, 4.959], [7.882, 5.092, 8.343], [8.875, 7.098, 6.1], [4.121, 3.704, 4.638]], "Zr": [[4.297, 2.576, 11.299], [0.179, 8.201, 8.297], [3.577, 7.327, 6.842], [3.098, 3.708, 7.378]]}}, "run_times": ["melt and quench on the learned potential PET-MAD-S 1.6 (with VASP's single points, to correct its pressure), 6 runs (99 to 102 atoms): 3,942 to 9,111 s each on 4 vCPUs (AMD EPYC, Intel Xeon).", "r²SCAN+rVV10 relaxation in VASP, 6 runs (99 to 102 atoms): 442 to 699 s each on 16 vCPUs (AMD EPYC).", "r²SCAN response to a field in VASP, 4 runs (99 to 102 atoms): 837 to 3,121 s each on 16 vCPUs (AMD EPYC, Intel Xeon).", "r²SCAN response to a field in VASP (again, by damped steps, as the Born charges had missed their sum rule), 3 runs (99 to 102 atoms): 1,271 to 3,292 s each on 16 vCPUs (AMD EPYC, Intel Xeon).", "r²SCAN+rVV10 force constants in VASP, 4 runs (99 to 102 atoms): 441 to 1,039 s each on 16 vCPUs (AMD EPYC, Intel Xeon).", "r²SCAN+rVV10 elastic constants in VASP, 5 runs (99 to 102 atoms): 567 to 1,328 s each on 16 vCPUs (AMD EPYC, Intel Xeon).", "HSE06 levels in VASP, 4 runs (99 to 102 atoms): 142 to 227 s each on 16 vCPUs (AMD EPYC, Intel Xeon).", "r²SCAN optical spectrum in VASP, 4 runs (99 to 102 atoms): 474 to 664 s each on 16 vCPUs (AMD EPYC, Intel Xeon).", "r²SCAN+rVV10 elastic constants in VASP, with no result: 764 s on 16 vCPUs (AMD EPYC)."]}